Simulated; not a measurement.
{"title": "CBr₄(g) → CBr₃* + Br*, at two atoms of one trimer (bare As and bare As) on GaAs(111)B-2×2", "sort": "dissociative adsorption", "process": "epitaxy on GaAs from the vapour, or its doping, pretreatment or contamination", "equation": "CBr₄(g) → CBr₃* + Br*", "surface": "GaAs(111)B-2×2: one As trimer and one rest atom in each 2×2 unit. It is clean. The site is two atoms of one trimer (As and As), which are bare. In the equation, * marks a group on the surface.", "molecules": ["carbon tetrabromide"], "series": [{"series": "dissociative adsorption, as the face changes (reaction: CBr₄(g) → CBr₃* + Br*; crystal: GaAs; cover of the other sites: none)", "what_changes": "the face", "here": "(111)B-2×2, at two atoms of one trimer (bare As and bare As)"}, {"series": "dissociative adsorption, as the reaction changes (crystal: GaAs; face: (111)B-2×2; cover of the other sites: none; at two atoms of one trimer (bare As and bare As))", "what_changes": "the reaction", "here": "CBr₄(g) → CBr₃* + Br*"}, {"series": "dissociative adsorption, as the crystal changes (reaction: CBr₄(g) → CBr₃* + Br*; face: (111)B-2×2; cover of the other sites: none; at two atoms of one trimer (bare As and bare As))", "what_changes": "the crystal", "here": "GaAs"}], "method": {"slab": "The slab has 6 atomic layers, and was built at the bulk's r²SCAN+rVV10 lattice constants. Its lowest two layers are held, as is the underside's ending of H on three dangling bonds in four and AsH₃ on the fourth. The top's reconstruction and cover were chosen, and weren't tested against others. For this record DFT relaxed all but the 45 held atoms of the slab's 102 (Ga₃₆As₄₈H₁₈), in a periodic cell of 13.83 by 13.83 Å at 60° (1.66 nm²) that is 30 Å high.", "dft": "Plane-wave PAW DFT in our DFT code, with a cutoff of 510 eV (around which the plane waves fade out), a 2×2 mesh of k-points shifted from Γ by 0.5 and 0.5 of a step, Gaussian smearing of 0.02 eV and a dipole correction. Each gas is one molecule in a box, at the same cutoff. Structures were converged on r²SCAN+rVV10's own forces, to 0.03 eV/Å unless a doubt says otherwise, by our optimiser, in which a learned potential only chooses the next point. Each energy is then a single point with a search for lower electronic states, magnetic ones included. The values in HSE06-D3(BJ), rev-vdW-DF2 and RPBE are such single points on r²SCAN+rVV10's structures, and not those methods' own minima or saddles. RPBE has no dispersion term, so can put a state that dispersion binds, as it does a large adsorbed molecule, far too high.", "search": "Paths were searched with the potential PET-MAD (PET-MAD-S 1.6, learned from r²SCAN without spin), with D3(BJ) added. From 2 choices of reacting atoms it relaxed 95 poses with the bonds half made, tried to climb from 2 of them to saddles, and drove the bonds from 26 other starts, and found 7 paths, repeats included. 2 of the lowest paths were then tried in DFT. The record gives one that runs downhill from the gas if there is one, and otherwise the lowest, preferring those without side reactions. Each saddle has a negative curvature in DFT, and was followed down on both sides. A lower path, or another reaction altogether, may exist. Any barrier between the gas and the path's start wasn't searched for in DFT.", "zero_point_terms": "They are harmonic, from the vibrations of 10 atoms at and around the reacting bonds, with all the others held. Each is for r²SCAN+rVV10's own states, and needn't suit a method whose value is between others.", "warnings": "The optimiser's points go through the program's interface for dynamics, which can warn of a trajectory's energy whenever the search jumps to an unrelated structure. A real change of electronic state at a given structure shows against its single point, and is then listed as a doubt."}, "known_errors": ["This sort of step missed our check against measurements. Against 3 measured activation energies of hydrides' and HCl's sticking on Si(001) and Ge(001), with zero-point terms added and the lowest of our mechanisms for each, r²SCAN+rVV10 was off by 0.33 eV on average (98% of their mean size), and too low in each. On the same structures the error was 0.26 eV (77%) in HSE06-D3(BJ), 0.21 eV (62%) in rev-vdW-DF2, 0.19 eV (57%) in RPBE. An apparent activation energy of sticking is only a rough measure of the saddle's energy from the gas.", "In 94 random steps of this kind, a second search with two to four times the tries found a path more than 0.1 eV lower, or one with no barrier, in 6, where barriers averaged 1.0 eV. Six slower ones hadn't ended, and neither search can find a mechanism that wasn't among its routes.", "On our structures, mostly of non-metals, VASP's single points repeated 133 of r²SCAN+rVV10's barriers to 0.008 eV on average (1% of their mean size), and 159 reaction energies to 0.012 eV (1%). A finer k-mesh moved such values by under 0.01 eV on average (under 1%), and by 0.17 eV at most.", "Energies are electronic ones, extrapolated to no smearing, with no zero-point, thermal or entropy terms and no spin–orbit coupling. They hold for this slab and coverage, and the slab's size wasn't varied for this case."], "doubts": ["Some of these results are doubtful; see the notes after them."], "reacting_bonds": {"site_and_mechanism": "CBr₃ goes to a surface As atom and Br to the other", "bonds_to_form": ["C103–As98", "Br104–As97"], "bonds_to_break": ["C103–Br104"], "bonds_free_to_break_or_stay": ["As97–As98"]}, "outcome": "Two saddles were found on the path.", "values": [{"quantity": "barrier", "definition": "The energy of saddle 2 less that of the path's start. It's the path's largest rise from a minimum to a later saddle. In HSE06-D3(BJ), another of the path's saddles or minima gives a larger value, which is the one given.", "eV": {"r²SCAN+rVV10": 1.34, "HSE06-D3(BJ)": 1.56, "rev-vdW-DF2": 1.21, "RPBE": 1.65}, "agreement": "The slab's 3 methods with dispersion span 0.35 eV, or 26% of r²SCAN+rVV10's value.", "zero_point_term_to_add_eV": {"r²SCAN+rVV10": -0.02}}, {"quantity": "saddle's energy from the gas", "definition": "The energy of saddle 2 less that of the reactants apart. It's negative where the saddle lies below the gas's level. In HSE06-D3(BJ), another of the path's saddles or minima gives a larger value, which is the one given.", "eV": {"r²SCAN+rVV10": 0.79, "HSE06-D3(BJ)": 0.81, "rev-vdW-DF2": 0.69, "RPBE": 1.74}, "agreement": "The slab's 3 methods with dispersion agree on the sign, and span 0.12 eV, or 15% of r²SCAN+rVV10's value. RPBE, without dispersion, has the same sign as r²SCAN+rVV10.", "zero_point_term_to_add_eV": {"r²SCAN+rVV10": -0.01}}, {"quantity": "reverse barrier", "definition": "The energy of saddle 2 less that of the path's end. It's the largest such rise on the way back from the path's end. In HSE06-D3(BJ), another of the path's saddles or minima gives a larger value, which is the one given.", "eV": {"r²SCAN+rVV10": 1.7, "HSE06-D3(BJ)": 2.1, "rev-vdW-DF2": 1.54, "RPBE": 1.36}, "agreement": "The slab's 3 methods with dispersion span 0.56 eV, or 33% of r²SCAN+rVV10's value.", "zero_point_term_to_add_eV": {"r²SCAN+rVV10": -0.02}}, {"quantity": "largest rise", "definition": "Each method's own largest rise from one state to a later one, between the reactants and the products, among the states that it calculated. In r²SCAN+rVV10 it's from the path's start to saddle 2.", "eV": {"r²SCAN+rVV10": 1.34, "HSE06-D3(BJ)": 1.56, "rev-vdW-DF2": 1.21, "RPBE": 1.74}, "agreement": "The slab's 3 methods with dispersion span 0.35 eV, or 26% of r²SCAN+rVV10's value.", "zero_point_term_to_add_eV": {"r²SCAN+rVV10": -0.02}}, {"quantity": "adsorption energy", "definition": "The energy of the path's start less that of the reactants apart. It's negative where the gas binds, before it reacts. Only places near the reacting sites were searched.", "eV": {"r²SCAN+rVV10": -0.55, "HSE06-D3(BJ)": -0.75, "rev-vdW-DF2": -0.52, "RPBE": 0.08}, "agreement": "The slab's 3 methods with dispersion agree on the sign, and span 0.23 eV, or 42% of r²SCAN+rVV10's value. RPBE, without dispersion, has the opposite sign to r²SCAN+rVV10.", "zero_point_term_to_add_eV": {"r²SCAN+rVV10": 0.0}}, {"quantity": "reaction energy", "definition": "The energy of the path's end less that of the reactants apart. It's negative where the step releases energy. The product is the minimum in which this path ends, and may not be the lowest.", "eV": {"r²SCAN+rVV10": -0.92, "HSE06-D3(BJ)": -1.29, "rev-vdW-DF2": -0.86, "RPBE": 0.37}, "agreement": "The slab's 3 methods with dispersion agree on the sign, and span 0.43 eV, or 47% of r²SCAN+rVV10's value. RPBE, without dispersion, has the opposite sign to r²SCAN+rVV10.", "zero_point_term_to_add_eV": {"r²SCAN+rVV10": 0.01}}], "rate_constants": {"about": "log₁₀ of rates in s⁻¹ over one saddle at one site, by harmonic transition-state theory. Each takes its method's energies, and r²SCAN+rVV10's quantum vibrations of the atoms that the zero-point terms cover, with those under 50 cm⁻¹ raised to that. The spread is that of the methods with dispersion. It isn't the whole error, since tunnelling, other paths, anharmonic motion and the other atoms' entropy are left out. None is given where a barrier is too low for the theory, or from a molecule that the method binds by under 3kT. They haven't been checked against measurements, and aren't rates of growth or etching.", "tables": [{"of": "From the gas over saddle 2. It's for a free site and an ideal gas at 1 Torr, and holds while adsorbed molecules mostly desorb again. None is given where they would mostly fill the site. In HSE06-D3(BJ) another saddle or minimum gives a larger rise, so there the step is probably slower.", "rates": [{"celsius": 400, "log10_per_second": {"r²SCAN+rVV10": -4.5, "HSE06-D3(BJ)": -4.0, "rev-vdW-DF2": -3.7, "RPBE": -11.6}, "spread_in_decades": 0.8}, {"celsius": 550, "log10_per_second": {"r²SCAN+rVV10": -3.2, "HSE06-D3(BJ)": -2.8, "rev-vdW-DF2": -2.6, "RPBE": -9.1}, "spread_in_decades": 0.6}, {"celsius": 700, "log10_per_second": {"r²SCAN+rVV10": -2.3, "HSE06-D3(BJ)": -2.0, "rev-vdW-DF2": -1.8, "RPBE": -7.3}, "spread_in_decades": 0.5}]}, {"of": "From the path's start over saddle 2. The molecule can desorb instead, so this doesn't rank gases by how readily they react. In HSE06-D3(BJ) another saddle or minimum gives a larger rise, so there the step is probably slower.", "rates": [{"celsius": 400, "log10_per_second": {"r²SCAN+rVV10": 3.3, "HSE06-D3(BJ)": 2.3, "rev-vdW-DF2": 4.3, "RPBE": null}, "spread_in_decades": 2.0}, {"celsius": 550, "log10_per_second": {"r²SCAN+rVV10": 5.1, "HSE06-D3(BJ)": 4.3, "rev-vdW-DF2": 5.9, "RPBE": null}, "spread_in_decades": 1.6}, {"celsius": 700, "log10_per_second": {"r²SCAN+rVV10": 6.4, "HSE06-D3(BJ)": 5.7, "rev-vdW-DF2": 7.1, "RPBE": null}, "spread_in_decades": 1.4}]}, {"of": "Backwards from the path's end over saddle 2. In HSE06-D3(BJ) another saddle or minimum gives a larger rise, so there the step is probably slower.", "rates": [{"celsius": 400, "log10_per_second": {"r²SCAN+rVV10": 0.5, "HSE06-D3(BJ)": -1.8, "rev-vdW-DF2": 1.7, "RPBE": 3.1}, "spread_in_decades": 3.5}, {"celsius": 550, "log10_per_second": {"r²SCAN+rVV10": 2.9, "HSE06-D3(BJ)": 1.0, "rev-vdW-DF2": 3.8, "RPBE": 5.0}, "spread_in_decades": 2.8}, {"celsius": 700, "log10_per_second": {"r²SCAN+rVV10": 4.5, "HSE06-D3(BJ)": 2.9, "rev-vdW-DF2": 5.3, "RPBE": 6.2}, "spread_in_decades": 2.4}]}]}, "notes": ["Where two minima follow each other on the path, the saddle between them wasn't located. They can differ in conformation or in bonding."], "states": {"about": "All of these are r²SCAN+rVV10's, unless a key names another method. An atom's number is its place in the cell, and a bonded neighbour is any atom within about 1.3 times the sum of the covalent radii, which at a saddle can be a mere contact. Energies count from the surface before the step, with any arriving gas far away. An imaginary wavenumber is from DFT's curvature along a direction that the optimiser's model gave, so its size is a lower limit. Bader's charges are left out where their basins were doubtful, and on a slab with covalent bonds between like atoms, where their signs can mislead. Löwdin's are on another scale, and are too positive by the electrons that their orbitals miss, as their mean shows. Atoms' moments are Hirshfeld's. A slab's gap and edges are those of the whole thin slab at its k-points, surface states and underside included, so they aren't the material's own. Those points omit Γ, so they can overstate even the slab's gap, and serve only to compare states. Where a molecule has no bound empty level, its LUMO is a state of its box. The dipole is the whole cell's, and is positive where its positive end is on top.", "in_order": [{"state": "the surface before the step", "is": "a minimum", "lengths_Å": {"As97–As98": 2.48}, "bonded_neighbours_Å": {"As97": "As4 2.45, As98 2.48, As99 2.49", "As98": "As6 2.45, As99 2.48, As97 2.48"}, "loewdin_charges_e": {"As97": 0.08, "As98": 0.08, "mean of all atoms": 0.03}, "gap_eV": {"r²SCAN+rVV10": 1.77, "HSE06-D3(BJ)": 2.16}, "band_edges_from_the_vacuum_eV": {"r²SCAN+rVV10": {"highest_filled": -5.3, "lowest_empty": -3.53}, "HSE06-D3(BJ)": {"highest_filled": -5.48, "lowest_empty": -3.32}}, "dipole_e_Å": -1.54}, {"state": "the arriving gas", "is": "a molecule of CBr₄", "lengths_Å": {"C103–Br104": 1.94}, "bonded_neighbours_Å": {"C103": "Br104 1.94, Br105 1.94, Br107 1.94, Br106 1.94", "Br104": "C103 1.94"}, "loewdin_charges_e": {"C103": -0.11, "Br104": 0.07, "mean of all atoms": 0.04}, "homo_lumo_gap_eV": {"r²SCAN+rVV10": 3.76, "HSE06-D3(BJ)": 4.81}}, {"state": "the path's start", "is": "a minimum", "energy_eV": -0.55, "lengths_Å": {"C103–As98": 5.11, "Br104–As97": 5.64, "C103–Br104": 1.94, "As97–As98": 2.49}, "bonded_neighbours_Å": {"As97": "As4 2.45, As98 2.49, As99 2.49", "As98": "As6 2.45, As99 2.48, As97 2.49", "C103": "Br104 1.94, Br107 1.94, Br105 1.94, Br106 2.00", "Br104": "C103 1.94"}, "loewdin_charges_e": {"As97": 0.08, "As98": 0.1, "C103": -0.15, "Br104": 0.06, "mean of all atoms": 0.03}, "gap_eV": {"r²SCAN+rVV10": 1.76, "HSE06-D3(BJ)": 2.14}, "dipole_e_Å": -1.76}, {"state": "saddle 1", "is": "a saddle", "energy_eV": 0.77, "lengths_Å": {"C103–As98": 4.32, "Br104–As97": 3.21, "C103–Br104": 3.53, "As97–As98": 2.49}, "angles_deg": {"Br104–C103–As98": 44, "As97–As98–C103": 118, "C103–Br104–As97": 122, "As98–As97–Br104": 63}, "imaginary_wavenumber_per_cm": 66, "bonded_neighbours_Å": {"As97": "As98 2.49, As99 2.49, As4 2.50", "As98": "As97 2.49, As6 2.50, As99 2.50", "C103": "Br107 1.83, Br105 1.83, Br106 1.88", "Br104": "none"}, "loewdin_charges_e": {"As97": 0.15, "As98": 0.13, "C103": -0.2, "Br104": -0.48, "mean of all atoms": 0.03}, "moments_muB": {"cell": -0.1, "C103": -0.26}, "gap_eV": {"r²SCAN+rVV10": 0.03, "HSE06-D3(BJ)": 0.14}, "dipole_e_Å": -1.58, "other_bonds_since_the_reactants": "As10–Br106 formed"}, {"state": "intermediate 1", "is": "a minimum", "energy_eV": 0.69, "lengths_Å": {"C103–As98": 4.3, "Br104–As97": 3.01, "C103–Br104": 4.09, "As97–As98": 2.49}, "other_bonds_since_the_reactants": "As10–Br106 formed"}, {"state": "intermediate 2", "is": "a minimum", "energy_eV": 0.58, "lengths_Å": {"C103–As98": 4.44, "Br104–As97": 3.2, "C103–Br104": 4.44, "As97–As98": 2.49}}, {"state": "saddle 2", "is": "a saddle", "energy_eV": 0.79, "lengths_Å": {"C103–As98": 3.02, "Br104–As97": 3.1, "C103–Br104": 3.95, "As97–As98": 2.47}, "angles_deg": {"Br104–C103–As98": 49, "As97–As98–C103": 150, "C103–Br104–As97": 97, "As98–As97–Br104": 64}, "imaginary_wavenumber_per_cm": 90, "bonded_neighbours_Å": {"As97": "As4 2.45, As98 2.47, As99 2.51", "As98": "As97 2.47, As99 2.47, As6 2.57", "C103": "Br107 1.80, Br106 1.87, Br105 1.87", "Br104": "none"}, "loewdin_charges_e": {"As97": 0.16, "As98": 0.14, "C103": -0.25, "Br104": -0.42, "mean of all atoms": 0.03}, "gap_eV": {"r²SCAN+rVV10": 0.42, "HSE06-D3(BJ)": 0.72}, "dipole_e_Å": -1.57}, {"state": "intermediate 3", "is": "a minimum", "energy_eV": 0.12, "lengths_Å": {"C103–As98": 2.04, "Br104–As97": 3.29, "C103–Br104": 3.95, "As97–As98": 2.45}, "other_bonds_since_the_reactants": "As99–Br104 formed"}, {"state": "the path's end", "is": "a minimum", "energy_eV": -0.92, "lengths_Å": {"C103–As98": 2.01, "Br104–As97": 2.41, "C103–Br104": 6.33, "As97–As98": 2.8}, "bonded_neighbours_Å": {"As97": "Br104 2.41, As4 2.49, As99 2.53, As98 2.80", "As98": "C103 2.01, As6 2.40, As99 2.51, As97 2.80", "C103": "Br105 1.93, Br106 1.96, Br107 1.96, As98 2.01", "Br104": "As97 2.41"}, "loewdin_charges_e": {"As97": 0.27, "As98": 0.3, "C103": -0.24, "Br104": -0.2, "mean of all atoms": 0.03}, "gap_eV": {"r²SCAN+rVV10": 1.67, "HSE06-D3(BJ)": 2.08}, "dipole_e_Å": -1.64}]}, "structures": {"about": "Positions in Å of the reacting groups and the atoms that hold them, with the vacuum along +z. The slab is periodic in its plane, so two bonded atoms may be printed a cell apart. The minima and saddles are r²SCAN+rVV10's.", "the path's start": "As4 8.12 2.07 16.20; As6 11.44 3.99 16.20; As10 11.52 7.99 16.63; As97 8.52 2.77 18.52; As98 10.67 4.02 18.52; As99 8.52 5.26 18.51; C103 11.55 8.01 21.60; Br104 10.63 6.42 22.26; Br105 13.39 8.00 22.22; Br106 11.53 8.00 19.60; Br107 10.65 9.60 22.24", "saddle 1": "As4 8.13 2.09 16.27; As6 11.44 3.98 16.23; As10 11.51 7.97 16.58; As97 8.54 2.80 18.64; As98 10.70 4.04 18.62; As99 8.53 5.29 18.62; C103 11.14 7.37 21.33; Br104 9.38 4.31 21.34; Br105 12.36 6.35 22.22; Br106 11.36 7.75 19.50; Br107 9.62 7.91 22.20", "saddle 2": "As4 8.09 2.05 16.13; As6 11.43 3.98 16.36; As10 11.51 8.03 16.68; As97 8.16 2.66 18.51; As98 10.35 3.77 18.68; As99 8.31 5.16 18.59; C103 12.53 5.00 20.39; Br104 9.01 3.49 21.37; Br105 13.77 3.72 19.84; Br106 12.26 6.52 19.33; Br107 11.72 4.85 21.99", "the path's end": "As4 8.04 2.02 16.25; As6 11.56 4.06 16.14; As10 11.52 8.06 16.72; As97 8.11 2.54 18.69; As98 10.65 3.65 18.32; As99 8.57 5.03 18.59; C103 11.77 4.43 19.79; Br104 5.84 2.26 19.45; Br105 12.07 6.34 19.74; Br106 10.85 3.93 21.44; Br107 13.47 3.46 19.66"}, "notes_on_the_results": {"doubts": ["A lower electronic state turned up at intermediate 1, and was relaxed there. The path itself was followed in a higher one.", "The single point of saddle 1 has a force of 0.11 eV/Å, where the run that made its structure had 0.03. That run had no spin, and the single point has moments."]}, "run_times": ["relaxations with the learned potential PET-MAD and D3(BJ) (102 atoms): 36 s on 8 vCPUs (Intel Xeon).", "search for the step's paths with the learned potential PET-MAD and D3(BJ) (107 atoms): 5,105 s on 16 vCPUs (AMD EPYC).", "r²SCAN+rVV10 relaxation in our DFT code, with the learned potential PET-MAD choosing the steps, 4 runs (102 to 107 atoms): 98 to 402 s each on 16 vCPUs (AMD EPYC, Intel Xeon).", "r²SCAN+rVV10 single point in our DFT code, with a search for lower electronic states, 11 runs (102 to 107 atoms): 257 to 1,606 s each on 16 vCPUs (AMD EPYC, Intel Xeon).", "r²SCAN+rVV10 relaxation of a molecule in our DFT code, with the learned potential PET-MAD choosing the steps (5 atoms): 15 s on 8 vCPUs (AMD EPYC).", "r²SCAN+rVV10 single point of a molecule in our DFT code, with a search for lower electronic states (5 atoms): 13 s on 8 vCPUs (AMD EPYC).", "r²SCAN+rVV10 search for saddles and their ends in our DFT code, with the learned potential PET-MAD choosing the steps (107 atoms): 10,767 s on 16 vCPUs (Intel Xeon Platinum 8488C).", "r²SCAN+rVV10 search for saddles and their ends in our DFT code, with the learned potential PET-MAD choosing the steps (107 atoms): 41,052 s on 32 vCPUs (AMD EPYC).", "r²SCAN+rVV10 relaxation in our DFT code, with the learned potential PET-MAD choosing the steps (107 atoms): 280 s on 32 vCPUs (AMD EPYC).", "r²SCAN+rVV10 single point in our DFT code, with a search for lower electronic states (107 atoms): 458 s on 32 vCPUs (AMD EPYC).", "rev-vdW-DF2 single point of a molecule in our DFT code, with a search for lower electronic states (5 atoms): 54 s on 8 vCPUs (Intel Xeon).", "RPBE single point of a molecule in our DFT code, with a search for lower electronic states (5 atoms): 26 s on 8 vCPUs (Intel Xeon).", "HSE06-D3(BJ) single point of a molecule in our DFT code, with a search for lower electronic states (5 atoms): 25 s on 8 vCPUs (AMD EPYC 9755).", "rev-vdW-DF2 single point in our DFT code, with a search for lower electronic states (102 atoms): 288 s on 16 vCPUs (Intel Xeon).", "RPBE single point in our DFT code, with a search for lower electronic states (102 atoms): 148 s on 16 vCPUs (AMD EPYC).", "HSE06-D3(BJ) single point in our DFT code, with a search for lower electronic states (102 atoms): 1,326 s on 32 vCPUs (AMD EPYC).", "rev-vdW-DF2 single points on 4 structures in our DFT code, with a search for lower electronic states (107 atoms): 793 s on 32 vCPUs (AMD EPYC).", "RPBE single points on 4 structures in our DFT code, with a search for lower electronic states (107 atoms): 705 s on 32 vCPUs (AMD EPYC).", "HSE06-D3(BJ) single points on 4 structures in our DFT code, with a search for lower electronic states (107 atoms): 183 s on one H100.", "r²SCAN+rVV10 force constants by finite differences in our DFT code, 5 runs (102 to 107 atoms): 1,700 to 3,272 s each on 16 vCPUs (AMD EPYC, AMD EPYC 9755, Intel Xeon).", "r²SCAN+rVV10 force constants by finite differences in our DFT code (5 atoms): 112 s on 8 vCPUs (AMD EPYC 9755)."]}